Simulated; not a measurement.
{"formula": "Ti2VCu", "space_group": "P4/mmm", "property": "magnetocrystalline anisotropy and orbital moments", "method": {"name": "r²SCAN with spin–orbit coupling, in the projected form, by second variation, summed by tetrahedra", "program": "dft", "known_error": "On 20 ferromagnetic metals in our tests, given their measured structures and orders, it had the measured easy direction for 16 and the anisotropy constant within a factor of two for 10, but another order can reverse its sign. r²SCAN has no unique form for spins that can tilt. On 60 random magnets with small cells, in the DFT code but with smearing, older PAW data and coarser k-meshes, the spin–orbit part in its multicollinear form, which we trust less, differed from the projected form's by a median of 21%, and had the other sign for 6. In the projected form, second variation came within 10% of self-consistent runs for 56 of the 58 of those that had both."}, "notes": ["In the calculated order, spins are opposed in all of the V–V pairs at 3.16 Å and in none at 4.47 Å. The real crystal's pattern can be another.", "The anisotropy is for 0 K, and includes the dipolar energy. We haven't tested the orbital moments against measurements.", "The remaining notes are on the crystal's structure and ground state.", "A non-collinear magnetic order, of which none was calculated, may be lower.", "r²SCAN can give a metal moments that are too large, or that the real one lacks, and can choose the wrong order."], "caution": "The crystal's structure or ground state is in some doubt; see the notes after the results.", "values": {"anisotropy_constant_MJ_per_m3": 0.066, "anisotropy_energy_meV_per_magnetic_atom": 0.025, "easy_axis": "c", "direction_is_clear_of_the_k_point_error": true, "spin_magnetisation_T": 0.18, "orbital_moments_μB": {"spins along c": {"Ti": -0.004, "V": -0.02, "Cu": 0.001}, "spins along a": {"Ti": -0.002, "V": -0.019, "Cu": 0.005}}}, "structure": {"cell": {"a": 3.163, "c": 6.044}, "sites": [["Ti", "2g", 0, 0, 0.2573], ["V", "1c", 0.5, 0.5, 0], ["Cu", "1d", 0.5, 0.5, 0.5]], "relaxed_in": "r²SCAN", "starting_structure": "a calculated one from the Alexandria database"}, "ground_state": {"method": "r²SCAN", "program": "dft", "energy_above_hull_meV_per_atom": null, "magnetic_order": "ferrimagnetic", "kind_of_order_is_decided_in_this_method": false}, "notes_on_the_results": {"notes": ["Spin–orbit coupling is added to the collinear state by second variation. In r²SCAN the spin moments within atomic spheres are Ti 0.30, V ±1.96, Cu 0.07 μB. The magnetic atoms are taken to be those of V.", "The easy axis is c. Spins at right angles to it, along a, cost 0.0249 meV per magnetic atom more, so K = 0.066 MJ/m³, to within about 0.001 from the k-points and how they are summed.", "In meV per magnetic atom, the energy along a less that along c is made of +0.0061 from spin–orbit coupling in second variation with smearing, −0.0001 from removing the smearing and +0.0190 from the dipolar fields between the atoms (without a sample's shape). Half the change in each element's spin–orbit energy is Ti +0.0076, V −0.0085, Cu +0.0070. That splits what two elements cause together equally between them, and would add up to the first part if second order were exact.", "Orbital moments are means over a site's atoms, projected on orthogonalised (Löwdin) atomic orbitals, in second variation, and positive where parallel to the atom's spin.", "The anisotropy field 2|K|/M would be 0.93 T and the hardness 1.61, but no field, magnetic hardness or energy product is given as a value where μ₀M is under 0.2 T.", "The dipolar part is summed over the spin density of the run without spin–orbit coupling. It leaves out each atom's field on itself, taking an atom to be all the points that lie nearest to it. With touching spheres as the atoms, it would be +0.0187 meV per magnetic atom, in place of +0.0190.", "In its projected form, r²SCAN sees the spin density only along the direction that is being tested, so a tilt of the spins away from that direction has no exchange field.", "The finest k-mesh has 3,456 points. The directions' energies are summed on it by tetrahedra, which have no smearing but converge more slowly with the k-mesh. The density, the spin and orbital moments and the elements' shares have a Gaussian smearing of 0.1 eV. The PAW data and the cutoff, of 495 eV, are the defaults of the DFT code.", "The remaining notes are on the crystal's structure and ground state.", "The magnetic order is undecided, since the lowest states are too close to rank with confidence.", "Against the structure on which the magnetic orders were first compared, the lowest one's relaxation strains the crystal by up to 1.3% and shifts atoms by up to 0.05 Å.", "The energy above the hull isn't given."]}, "run_times": {"this_property": ["r²SCAN single point (8 atoms, 432 k-points, spin-polarised): 26 s on 4 vCPUs (Intel Xeon).", "NumPy and SciPy, dipolar sum over the spin density: 4 s on 4 vCPUs (Intel Xeon).", "r²SCAN single point with force-theorem magnetic anisotropy, continued from the converged state (8 atoms, 432 k-points, 3,456-point k-mesh for the non-self-consistent bands, spin-polarised): 2.9 min on 4 vCPUs (Intel Xeon).", "Together these used 13 vCPU-minutes."]}}